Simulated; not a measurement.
{"formula": "BaSr2RuO5", "space_group": "Immm", "property": "plasma frequency and Fermi velocity", "method": {"name": "r²SCAN", "program": "The DFT code and BoltzTraP2 26.3.1", "known_error": "In our tests on 28 metals, its plasma frequencies missed the measured ones by 13% in the median and were mostly too high, most of all in the magnets Fe and FeSn, at 1.7 and 2.6 times the measured."}, "notes": ["BoltzTraP2 interpolated the bands from 614 irreducible k-points. The sums over the Fermi surface are at 300 K, without spin–orbit coupling. The plasma frequency is Drude's, unscreened. All electrons are taken to have one mean free path λ, which isn't calculated. Correlations that make electrons heavier are left out.", "These are the figures of the magnetic order that is given, and can change much with that order.", "The remaining notes are on the crystal's structure and ground state.", "Without a U, r²SCAN can turn an insulating oxide or halide with moments into a metal.", "r²SCAN can give a metal moments that are too large, or that the real one lacks, and can choose the wrong order."], "caution": "Some of these results are doubtful; see the notes after them.", "structure": {"cell": {"a": 3.916, "b": 5.961, "c": 11.73}, "sites": [["Ba", "2a", 0, 0, 0], ["Sr", "4j", 0.5, 0, 0.2885], ["Ru", "2c", 0.5, 0.5, 0], ["O", "2d", 0.5, 0, 0.5], ["O", "8l", 0, 0.2353, 0.3739]], "relaxed_in": "r²SCAN", "starting_structure": "a calculated one from the Alexandria database"}, "values": {"plasma_frequency_eV": 1.76, "rms_fermi_velocity_1e5_m_per_s": 4.25, "resistivity_times_mean_free_path_1e-16_ohm_m2": 67.6, "lowest_plasma_frequency_eV": 0.08, "highest_plasma_frequency_eV": 3.04, "resistivity_times_mean_free_path_along_best_axis_1e-16_ohm_m2": 22.6, "resistivity_times_mean_free_path_along_worst_axis_1e-16_ohm_m2": null}, "ground_state": {"method": "r²SCAN", "program": "dft", "energy_above_hull_meV_per_atom": 0, "magnetic_order": "antiferromagnetic"}, "notes_on_the_results": {"notes": ["The plasma frequency is 3.04 eV along a, 0.13 along c and 0.08 along b, with a root mean square of 1.76. On their own k-mesh, these sums have 0.099 states per eV and atom at the Fermi level.", "The resistivity times λ is 22.6 × 10⁻¹⁶ Ω m² along a, 11000 along c and 30000 along b, with a harmonic mean of 67.6. A product of over 999 isn't given as a value, since it is only rough, and the k-mesh's noise can make it far too low.", "A plasma frequency under 0.2 eV may be mostly the k-mesh's noise.", "Its free electrons move almost only along one direction. Such a metal often opens a gap by a Peierls distortion, which needs a larger cell or less symmetry than the relaxation allows.", "The remaining notes are on the crystal's structure and ground state.", "The ground state leaves out spin–orbit coupling, which is strong on Ru, and can change or remove the moments, and with them the order and any gap."]}, "run_times": {"this_property": ["r²SCAN single point with band energies, 5 runs (18 atoms, 400 k-points, spin-polarised): from 65 s (bands at 85 k-points) to 2.1 min (bands at 614 k-points) on 16 vCPUs (AMD EPYC), summing to 7.3 min.", "BoltzTraP2, band interpolation and Boltzmann transport, 3 runs (18 atoms, 6 bands): from 3 s (216 irreducible k-points) to 4 s (85 irreducible k-points) on 4 vCPUs (AMD EPYC), summing to 10 s.", "Together these used 2.0 vCPU-hours."]}}